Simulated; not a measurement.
{"formula": "LuFe2", "space_group": "P6_3/mmc", "property": "a calculation that gave no result", "of": {"calculation": "magnetocrystalline anisotropy", "settings": {"functional": "r2SCAN", "self-consistent": false}}, "method": {"name": "magnetocrystalline anisotropy, for the crystal as relaxed in r²SCAN", "program": "dft"}, "notes": ["The remaining notes are on the crystal's structure and ground state.", "r²SCAN puts the magnetic metals Cr, Fe and Co too low in energy beside many of their compounds, so one that has been made can seem unstable, most of all where that element is among its competing phases.", "r²SCAN can give a metal moments that are too large, or that the real one lacks, and can choose the wrong order."], "caution": "The crystal's structure or ground state is in some doubt; see the notes after the results.", "structure": {"cell": {"a": 5.119, "c": 8.338}, "sites": [["Lu", "4f", "1/3", "2/3", 0.0631], ["Fe", "2a", 0, 0, 0], ["Fe", "6h", 0.8359, 0.6718, 0.25]], "relaxed_in": "r²SCAN", "starting_structure": "a calculated one from the Materials Project"}, "ground_state": {"method": "r²SCAN", "program": "dft", "energy_above_hull_meV_per_atom": 20, "magnetic_order": "ferromagnetic"}, "notes_on_the_results": {"notes": ["The anisotropy is not settled, since the finest k-mesh gives K = −1.88 MJ/m³, but only to within about 0.73. Spin–orbit coupling is added to the collinear state by second variation. In r²SCAN the spin moments within atomic spheres are Lu −0.46, Fe1 2.53, Fe2 2.54 μB. The net spin moment gives μ₀M = 0.94 T. The magnetic atoms are taken to be those of Fe1 and Fe2. The finest k-mesh has 8,640 points, with 111 empty bands and a smearing of 0.1 eV.", "The remaining notes are on the crystal's structure and ground state.", "Another structure of this formula, one from the Materials Project in space group Fd-3m, lies 15 meV per atom below the crystal."]}, "run_times": {"this_calculation": ["r²SCAN single point with force-theorem magnetic anisotropy, 3 runs (12 atoms, 320 k-points, spin-polarised): from 37 s to 4.2 min (8,640-point k-mesh for the non-self-consistent bands) on 16 vCPUs (AMD EPYC), summing to 6.8 min.", "pymatgen, Ewald sums of magnetic dipoles: 1 s on 4 vCPUs (Intel Xeon).", "Together these used 1.8 vCPU-hours."]}}